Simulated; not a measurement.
{"formula": "AgAlGe2O6", "space_group": "C2/c", "property": "point defect", "of": {"defect": "interstitial O"}, "method": {"name": "HSE06 supercell at one k-point, with the atoms held where r²SCAN left them after a search in PBEsol, and corrected for its size", "program": "VASP 6.6.1, with our DFT code for the band gap and the permittivities, and pydefect 0.10.1 for the correction", "known_error": "This sort of defect wasn't checked systematically, but donors' levels deeper than 0.1 eV were 0.3 eV from measured ones on average, and anion vacancies' 0.5 eV; it binds localised holes less deeply than our study in r²SCAN, by up to 2 eV in the widest gaps."}, "notes": ["Charges from 0 to −2 were calculated, in a supercell of 80 atoms whose images lie 10.2 Å apart. There, at one mean-value k-point, away from Γ, VASP relaxed nine defect structures with PBEsol, and then, with r²SCAN, the best at each charge that the defect held. A relaxation stops, often at its first step in the second functional, once it is predicted to gain under 4 meV more in the first or 8 meV in the second, and that gain is counted. One that runs out of steps may have up to 50 meV left. The size correction (after Kumagai and Oba) uses a static permittivity of 6.1 to 8.9 by axis.", "Each charge's spin was chosen at a k-point that splits degenerate levels, and in PBEsol unless another came close there, so a higher one may be the true one. Only its likeliest places were calculated, so a lower one may have been missed. Only the nearest neighbours are listed, so longer bonds may be left out.", "The remaining notes are on the crystal's structure and ground state.", "r²SCAN puts Cu's and Ag's filled d levels too high, so such a compound's gap is typically 0.8 to 1.5 eV too narrow, and can close."], "caution": "Some of these results are doubtful; see the notes after them.", "structure": {"cell": {"a": 9.997, "b": 10.932, "c": 5.432, "beta": 112.04}, "sites": [["Ag", "4e", 0, 0.0978, 0.25], ["Al", "4e", 0, 0.7855, 0.25], ["Ge", "8f", 0.1907, 0.417, 0.1875], ["O", "8f", 0.0928, 0.2894, 0.045], ["O", "8f", 0.1233, 0.1125, 0.6932], ["O", "8f", 0.1537, 0.4577, 0.4688]], "relaxed_in": "r²SCAN", "starting_structure": "a calculated one from the Alexandria database"}, "values": {"host_band_gap_eV": 3.24, "stable_charges": [0, -1, -2], "further_charges_may_be_stable": true, "transition_levels": [{"charges": "0/-1", "above_valence_band_eV": 0.56, "below_conduction_band_eV": 2.68}, {"charges": "-1/-2", "above_valence_band_eV": 1.44, "below_conduction_band_eV": 1.8}]}, "ground_state": {"method": "r²SCAN", "program": "our DFT code", "energy_above_hull_meV_per_atom": 75, "magnetic_order": "none"}, "notes_on_the_results": {"notes": ["VASP then ran HSE06 on three of the defect's structures and on the perfect cell, with the atoms held. Those are the states that were stable in r²SCAN or might become so, and the hybrid hasn't tested any other charge. The valence-band top is the perfect cell's highest level, moved by r²SCAN's step from its k-point to the true top, and the gap of 3.2 eV is HSE06's by our DFT code.", "As the Fermi level rises through the gap, the defect's charge goes from 0 to −1, then −2. (0/−1) lies 0.56 eV above the valence-band top and 2.68 eV below the conduction-band bottom. (−1/−2) lies 1.44 eV above the valence-band top and 1.80 eV below the conduction-band bottom. No positive state was found to be stable in the gap.", "Counting from the valence-band top, the study from r²SCAN's energies, in the same gap, has (0/−1) unsettled at 0.50 eV; (−1/−2) at 2.12 eV. That study's energy at a charge of −1 isn't plain r²SCAN's, whose self-interaction tends to spread a carrier. The trapped hole's energy is taken from its orbital, as calculated in the same structure without that carrier.", "At a charge of −2, it has 2 Ge at 1.91 to 1.94 Å and 1 Al at 1.95 Å, and one O atom has moved 0.9 Å away from it. At a charge of −1, with one unpaired electron and 47% of the atoms' spin on one Ag, it has 1 Al at 1.89 Å and 2 Ge at 1.89 to 1.95 Å. At a charge of 0, it has 2 Ag at 2.09 Å and 2 Ge at 2.19 to 2.30 Å, and 2 Ag atoms have moved 0.9 Å towards it.", "With self-interaction taken out, the study in r²SCAN traps a hole 2.12 eV from the valence-band top, at a charge of −1. Methods can differ by half an eV or more on such a carrier, even on one structure.", "No run was made at a positive charge, since the search stops where PBEsol shows no level of the defect's own for more holes, so such a state isn't ruled out.", "HSE06 often makes so wide a gap too narrow, by a few tenths of an eV or, in the widest, by over 2 eV, so levels may lie further from one edge or both than is given, and one just inside the true gap may be missed."]}, "run_times": {"this_property": ["Our DFT code, r²SCAN single point (20 atoms, 36 k-points): 11 s on 4 vCPUs (AMD EPYC).", "Our DFT code, HSE06 single point with band energies (20 atoms, 36 k-points, bands at 1 k-point): 84 s on 16 vCPUs (AMD EPYC).", "Our DFT code, r²SCAN single point with band energies (20 atoms, 75 k-points, bands at 4 k-points): 15 s on 4 vCPUs (AMD EPYC).", "Our DFT code, r²SCAN DFPT Γ-point phonons, permittivity and Born charges with their ground state (20 atoms, 60 k-points, further k-points of its own for the field's response): 91 s on 16 vCPUs (AMD EPYC).", "pydefect, finite-size charge corrections, 15 runs: 2 to 6 s each on 4 vCPUs (AMD EPYC), summing to 51 s.", "Its runs, timed or not, include those on the perfect crystal, and the semilocal search for the defect's structures."]}}